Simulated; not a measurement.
{"formula": "La2Cu2In", "space_group": "P4/mbm", "property": "plasma frequency and Fermi velocity", "method": {"name": "r²SCAN", "program": "The DFT code and BoltzTraP2 26.3.1", "known_error": "In our tests on 28 metals, its plasma frequencies missed the measured ones by 13% in the median and were mostly too high, most of all in the magnets Fe and FeSn, at 1.7 and 2.6 times the measured."}, "notes": ["BoltzTraP2 interpolated the bands from 1440 irreducible k-points. The sums over the Fermi surface are at 300 K, without spin–orbit coupling. The plasma frequency is Drude's, unscreened. All electrons are taken to have one mean free path λ, which isn't calculated. Correlations that make electrons heavier are left out."], "values": {"plasma_frequency_eV": 3.3, "rms_fermi_velocity_1e5_m_per_s": 3.81, "resistivity_times_mean_free_path_1e-16_ohm_m2": 18.3, "lowest_plasma_frequency_eV": 2.96, "highest_plasma_frequency_eV": 3.89, "resistivity_times_mean_free_path_along_best_axis_1e-16_ohm_m2": 13.8, "resistivity_times_mean_free_path_along_worst_axis_1e-16_ohm_m2": 21.9}, "structure": {"cell": {"a": 7.837, "c": 3.952}, "sites": [["La", "4g", 0.1787, 0.6787, 0], ["Cu", "4h", 0.3847, 0.8847, 0.5], ["In", "2b", 0, 0, 0.5]], "relaxed_in": "r²SCAN", "starting_structure": "a measured one from the Crystallography Open Database"}, "ground_state": {"method": "r²SCAN", "program": "dft", "energy_above_hull_meV_per_atom": 7, "magnetic_order": "none"}, "notes_on_the_results": {"notes": ["The plasma frequency is 2.96 eV in the ab plane and 3.89 along c, with a root mean square of 3.30.", "The resistivity times λ is 21.9 × 10⁻¹⁶ Ω m² in the ab plane and 13.8 along c, with a harmonic mean of 18.3."]}, "run_times": {"this_property": ["r²SCAN single point with band energies (10 atoms, 180 k-points, bands at 42 k-points): 42 s on 4 vCPUs (Intel Xeon).", "r²SCAN single point with band energies, 9 runs (10 atoms, 180 k-points): from 8 s (bands at 96 k-points) to 73 s (bands at 720 k-points) on 16 vCPUs, summing to 5.9 min.", "BoltzTraP2, band interpolation and Boltzmann transport, 5 runs (10 atoms): from 2 s (10 bands, 96 irreducible k-points) to 14 s (10 bands, 1,440 irreducible k-points) on 4 vCPUs (Intel Xeon), summing to 26 s.", "Together these used 98 vCPU-minutes."]}}